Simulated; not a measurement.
{"formula": "Zr4MnNiP2", "space_group": "Pm", "property": "electric field gradients and quadrupole couplings", "method": {"name": "r²SCAN", "program": "our DFT code", "known_error": "In our tests on 74 crystals, none a known magnet or with a U, 83 quadrupole couplings lay typically 10% from the measured ones, but small ones can be far off, and in four salts with nearly degenerate d orbitals Fe's Mössbauer splittings were mostly 1.6 to 3 times too large."}, "notes": ["The gradients are for atoms at rest. Vzz is the tensor's principal value of largest size. A coupling is the size of eQVzz/h, for the isotope's tabulated quadrupole moment Q (Stone, IAEA, INDC(NDS)-0833, 2021). A site's number counts its element's sites in the structure's order.", "The gradient at Ni is less sure than the known error says. In our repeats of gradients over 0.3 × 10²¹ V/m² that passed our other checks, our DFT code's and VASP's sizes differed by over a quarter at 17 of 48 sites of Ni and 12 of 44 of Ir, against 4% of all others.", "The gradients are those of the magnetic state, whose order, uneven filling of the orbitals or slight distortion can give a site a gradient or an asymmetry that the structure's symmetry forbids. Where it makes a site's atoms differ, the largest is given. An NQR line leaves out the hyperfine field of that order, which would split it.", "The remaining notes are on the crystal's structure and ground state.", "r²SCAN can give a metal moments that are too large, or that the real one lacks, and can choose the wrong order."], "values": {"sites": {"Zr1": {"Vzz_1e21_V_per_m2": -4.74, "asymmetry": 0.01, "isotope": "91Zr", "quadrupole_coupling_size_MHz": 20.2, "highest_NQR_line_MHz": 6.05}, "Zr2": {"Vzz_1e21_V_per_m2": -2.89, "asymmetry": 0.61, "isotope": "91Zr", "quadrupole_coupling_size_MHz": 12.3, "highest_NQR_line_MHz": 3.47}, "Zr3": {"Vzz_1e21_V_per_m2": 3.57, "asymmetry": 0.15, "isotope": "91Zr", "quadrupole_coupling_size_MHz": 15.2, "highest_NQR_line_MHz": 4.53}, "Zr4": {"Vzz_1e21_V_per_m2": -4.36, "asymmetry": 0.65, "isotope": "91Zr", "quadrupole_coupling_size_MHz": 18.6, "highest_NQR_line_MHz": 5.21}, "Mn": {"Vzz_1e21_V_per_m2": 3.51, "asymmetry": 0.63, "Vzz_axis": "along b", "isotope": "55Mn", "quadrupole_coupling_size_MHz": 28.0, "highest_NQR_line_MHz": 7.87}, "Ni": {"Vzz_1e21_V_per_m2": 2.19, "asymmetry": 0.48, "isotope": "61Ni", "quadrupole_coupling_size_MHz": 8.6, "highest_NQR_line_MHz": 4.46}, "P1": {"Vzz_1e21_V_per_m2": 0.91, "asymmetry": 0.03}, "P2": {"Vzz_1e21_V_per_m2": -1.12, "asymmetry": 0.68}}}, "structure": {"cell": {"a": 5.306, "b": 3.66, "c": 7.542, "beta": 110.23}, "sites": [["Zr", "1a", 0, 0, 0], ["Zr", "1a", 0.4973, 0, 0.4887], ["Zr", "1b", 0.065, 0.5, 0.6366], ["Zr", "1b", 0.569, 0.5, 0.1438], ["Mn", "1a", 0.4213, 0, 0.8571], ["Ni", "1b", 0.136, 0.5, 0.28], ["P", "1a", 0.9302, 0, 0.354], ["P", "1b", 0.6453, 0.5, 0.7754]], "relaxed_in": "r²SCAN", "starting_structure": "a calculated one from the Open Quantum Materials Database"}, "ground_state": {"method": "r²SCAN", "program": "our DFT code", "energy_above_hull_meV_per_atom": 60, "magnetic_order": "antiferromagnetic"}, "notes_on_the_results": {"notes": ["By Löwdin's projections, Mn's d orbitals hold 5.72 electrons, and dxy + dx²−y² − (dxz + dyz)/2 − dz² is +0.04, with z along the axis of Vzz. These counts move charge from anions to cations, so they compare only between sites with like neighbours, and to about 0.03 electron. A positive imbalance makes Vzz more positive, but uneven p orbitals, which aren't counted, often outweigh it.", "At Zr1, Zr2, Zr3, Zr4, Ni, P1 and P2, a coarser mesh of k-points may change the gradient by up to a quarter, or by 0.04 × 10²¹ V/m² where it is small."]}, "run_times": {"this_property": ["Our DFT code, r²SCAN single point with electric field gradients, 2 runs (16 atoms, spin-polarised): 2.1 min (330 k-points) and 6.5 min (648 k-points) on 16 vCPUs (Intel Xeon).", "Our DFT code, r²SCAN single point (16 atoms, 336 k-points, spin-polarised): 2.4 min on 16 vCPUs (Intel Xeon).", "Together these used 2.9 vCPU-hours."]}}